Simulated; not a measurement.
{"formula": "Sr3In2P4", "space_group": "Pnnm", "property": "surface energy and band edges", "of": {"face": "(1 0 0)", "termination": "half a plane of Sr, with In at 0.92 Å beneath it as cut"}, "method": {"name": "r²SCAN+rVV10 on a slab, with HSE06 for the band edges that are marked so", "program": "dft", "known_error": "In our tests on ten faces, ionisation energies were on average 0.4 eV off in HSE06 and 0.8 in r²SCAN, and up to 1.1 and 1.7 too low (MgO), and seven faces' affinities 0.3 and 0.4 eV off on average, and up to 0.9 and 1.2; the surface energy is untested."}, "notes": ["The band edges are the crystal's own, and leave out the face's states in the gap.", "The cut leaves half of one plane on each side, and a face that ends in a whole plane can have very different values.", "The cut breaks 7.1 Sr–P (3.01 to 3.24 Å) and 2.9 In–P (2.57 Å) bonds per nm², besides 2.9 Sr–P (3.69 Å) contacts, for the two new faces together.", "The slab is bare and stoichiometric. A learned potential (PET-OMat) chose its cut and starting positions, from which r²SCAN+rVV10 relaxed it, with its middle held. A reconstruction may have been missed."], "caution": "The crystal's structure or ground state is in some doubt; see the notes after the results.", "structure": {"cell": {"a": 6.849, "b": 16.289, "c": 4.297}, "sites": [["Sr", "2a", 0, 0, 0], ["Sr", "4g", 0.2883, 0.1985, 0], ["In", "4g", 0.1341, 0.4146, 0], ["P", "4g", 0.2388, 0.5676, 0], ["P", "4g", 0.2453, 0.8339, 0]], "relaxed_in": "r²SCAN+rVV10", "starting_structure": "a calculated one from the Materials Project", "slab": {"atoms": 108, "thickness_A": 20.5, "surface_cell": {"a": 8.59, "b": 16.29, "gamma": 90.0}}}, "values": {"surface_energy_J_per_m2": 0.74, "ionisation_energy_eV": 3.45, "electron_affinity_eV": 2.47, "ionisation_energy_hse06_eV": 3.61, "electron_affinity_hse06_eV": 2.28, "gap_at_face_eV": 0.81, "filled_surface_states_above_valence_top_eV": 0.17, "tensile_surface_stress_averaged_over_directions_N_per_m": 0.4, "outer_atoms_move_out_from_slab_middle_A": {"Sr": -0.21}}, "ground_state": {"method": "r²SCAN+rVV10", "program": "dft", "energy_above_hull_meV_per_atom": 0, "magnetic_order": "none"}, "notes_on_the_results": {"notes": ["The remaining notes are on the crystal's structure and ground state.", "Learned potentials relaxed some other structures of this formula and put them higher, and DFT didn't calculate them, so one may still be lower.", "At its size, the gap in r²SCAN+rVV10 is typically 20 to 40% too narrow, by our tests, and can be under half the real one."]}, "run_times": {"this_property": ["The learned potential PET-OMat, first guess at the structure, which DFT may not use (18 atoms): 10 s on 4 vCPUs (Intel Xeon).", "The learned potential PET-OMat, screening and relaxations of candidate slabs, 3 runs (at most 128 atoms): from 37 s (1 face) to 11 min (13 faces) on 16 vCPUs (AMD EPYC), summing to 13 min.", "r²SCAN+rVV10 relaxation in a fixed cell, 6 runs (cell with vacuum): from 17 s (18 atoms, 24 k-points, 4 steps) to 1.7 min (108 atoms, 6 k-points, 4 steps) on 16 vCPUs (AMD EPYC), summing to 5.2 min.", "r²SCAN+rVV10 single point, 11 runs: from 7 s (18 atoms, 105 k-points) to 98 s (108 atoms, 8 k-points, cell with vacuum) on 16 vCPUs (AMD EPYC), summing to 5.6 min.", "r²SCAN+rVV10 single point (18 atoms, 12 k-points, cell with vacuum): 22 s on 4 vCPUs (AMD EPYC).", "r²SCAN+rVV10 single point with band energies, 3 runs (cell with vacuum): from 65 s (36 atoms, 35 k-points, bands at 26 k-points) to 3.2 min (108 atoms, 8 k-points, bands at 14 k-points) on 16 vCPUs (AMD EPYC), summing to 6.1 min.", "r²SCAN+rVV10 single point with band energies, 2 runs (18 atoms, bands at 1 k-point): 17 s (30 k-points) and 23 s (64 k-points) on 4 vCPUs (AMD EPYC).", "HSE06 single point with band energies (18 atoms, 30 k-points, bands at 1 k-point): 26 s on 32 vCPUs (AMD EPYC).", "HSE06 single point, 3 runs (cell with vacuum): from 32 s (18 atoms, 12 k-points) to 2.1 min (72 atoms, 2 k-points) on 16 vCPUs (AMD EPYC), summing to 4.2 min.", "Together these used 9.5 vCPU-hours.", "These runs were for 3 cuts of its faces together."]}}